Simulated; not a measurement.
{"formula": "K2MgB4N4H20", "space_group": "I4_1/a", "property": "electronic permittivity and Born charges", "method": {"name": "HSE06 perturbation theory, with the ions held, on the structure from r²SCAN", "program": "dft", "known_error": "In our tests of HSE06 on 19 crystals without moments, the electronic permittivity was typically 2% from the measured one, and at worst 35% too low, but no tested crystal was molecular or hydrogen-bonded."}, "notes": ["The indices and the reflectance, at normal incidence, hold well below the gap and above the vibrations, and the polarisability is by Clausius and Mossotti's relation. A single permittivity is a mean over directions, and the single index and the reflectance follow from the mean electronic permittivity. The principal indices are listed lowest first, and the birefringence is their spread.", "Tensors have x along a and y in the plane of a and b, and a Born tensor is that of the atom at its site's listed position, with a row for each direction of the field. An element's sites are numbered in the structure's order.", "The structure's stability wasn't tested in HSE06.", "The remaining notes are on the crystal's structure and ground state.", "The gap in r²SCAN is typically 20 to 30% too narrow, by our tests."], "values": {"electronic_permittivity": 2.33, "refractive_index": 1.53, "principal_refractive_indices": [1.524, 1.524, 1.529], "birefringence": 0.004, "reflectance_below_the_gap": 0.043, "electronic_polarisability_Å3_per_formula_unit": 22.3, "electronic_permittivity_tensor": [[2.32, 0, 0], [0, 2.32, 0], [0, 0, 2.34]], "born_charges_e": [{"site": "K", "mean": 1.15, "tensor": [[1.16, 0.05, 0.01], [0.04, 1.15, 0.02], [-0.01, 0.04, 1.13]]}, {"site": "Mg", "mean": 1.81, "tensor": [[1.75, 0.03, 0], [-0.03, 1.75, 0], [0, 0, 1.92]]}, {"site": "B", "mean": 0.72, "tensor": [[0.72, 0.13, -0.05], [0.21, 0.82, -0.07], [-0.06, -0.08, 0.62]]}, {"site": "N", "mean": -1.01, "tensor": [[-0.93, -0.16, 0.02], [-0.19, -1.21, 0.31], [0.06, 0.32, -0.9]]}, {"site": "H1", "mean": -0.4, "tensor": [[-0.22, -0.05, -0.02], [-0.02, -0.43, -0.26], [0, -0.2, -0.54]]}, {"site": "H2", "mean": -0.42, "tensor": [[-0.35, 0.06, 0.12], [0.11, -0.39, -0.22], [0.17, -0.17, -0.53]]}, {"site": "H3", "mean": 0.24, "tensor": [[0.25, 0.09, -0.05], [0.05, 0.2, -0.03], [0, 0.02, 0.27]]}, {"site": "H4", "mean": -0.4, "tensor": [[-0.65, 0.16, -0.17], [0.09, -0.3, 0.01], [-0.15, 0.05, -0.26]]}, {"site": "H5", "mean": 0.25, "tensor": [[0.21, 0.03, -0.06], [0.03, 0.24, -0.02], [-0.07, -0.07, 0.31]]}]}, "structure": {"origin_choice": 2, "cell": {"a": 9.523, "c": 13.433}, "sites": [["K", "8c", 0, 0, 0], ["Mg", "4b", 0, 0.25, 0.625], ["B", "16f", 0.0217, -0.0092, 0.7545], ["N", "16f", 0.1114, 0.1211, 0.7217], ["H", "16f", -0.0072, 0.0906, 0.316], ["H", "16f", 0.076, 0.4257, 0.1765], ["H", "16f", 0.0717, 0.3872, 0.4669], ["H", "16f", 0.095, 0.4704, 0.7822], ["H", "16f", 0.1596, 0.4557, 0.5564]], "relaxed_in": "r²SCAN", "starting_structure": "a measured one from the Crystallography Open Database"}, "ground_state": {"method": "r²SCAN", "program": "dft", "energy_above_hull_meV_per_atom": 34, "magnetic_order": "none"}, "run_times": {"this_property": ["HSE06 single point (62 atoms, 2×2×2 k-mesh): 19 s on 16 vCPUs (Intel Xeon).", "HSE06 DFPT permittivity and Born charges with their ground state (62 atoms, 2×2×2 k-mesh, further k-points of its own for the field's response): 58 s on 32 vCPUs (Intel Xeon).", "Together these used 36 vCPU-minutes."]}}